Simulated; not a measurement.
{"formula": "LaIr2O6", "space_group": "P-31m", "property": "Raman spectrum", "method": {"name": "harmonic modes at Γ, from force constants by displacements in r²SCAN", "program": "The DFT code, with our own scripts for the modes and their symmetries", "known_error": "In our tests on 11 magnets with a gap, ten of them with a U, half of 62 measured Raman lines were met within 1.2%, and nine in ten within 3.8%."}, "notes": ["Only a few kinds of bond are examined in naming a mode's motion, so it may also stretch others.", "Scattering by magnons is left out.", "The values leave out spin–orbit coupling.", "The remaining notes are on the crystal's structure and ground state.", "The ground state's two gaps alone don't show whether spin–orbit coupling has inverted the bands.", "With spin–orbit coupling a gap in r²SCAN is usually too narrow, unless the bands are inverted, so it needn't be nearer the real one than the gap without.", "The magnetic orders were compared without spin–orbit coupling, which is strong on Ir, and can change which is lowest.", "r²SCAN can choose the wrong magnetic order, or give one to a crystal that really has none."], "caution": "The crystal's structure or ground state is in some doubt; see the notes after the results.", "values": {"lines_allowed_by_symmetry": 6, "strongest_line_cm-1": null, "strongest_line_percent_of_area": null, "strongest_line_efficiency_1e-9_per_cm_per_sr": null, "total_efficiency_1e-9_per_cm_per_sr": null, "lines": [{"frequency_cm-1": 227, "symmetry": "Eg", "kinetic_energy_and_motion": "Ir 68%, O 32%"}, {"frequency_cm-1": 283, "symmetry": "Eg", "kinetic_energy_and_motion": "O 73%, Ir 27%"}, {"frequency_cm-1": 353, "symmetry": "A1g", "kinetic_energy_and_motion": "O 100%"}, {"frequency_cm-1": 495, "symmetry": "Eg", "kinetic_energy_and_motion": "O 98%; stretches Ir–O"}, {"frequency_cm-1": 554, "symmetry": "Eg", "kinetic_energy_and_motion": "O 97%; stretches Ir–O"}, {"frequency_cm-1": 682, "symmetry": "A1g", "kinetic_energy_and_motion": "O 100%; stretches Ir–O"}], "optical_modes_by_where_symmetry_allows_them": {"Raman": "2A1g + 4Eg", "infrared": "3A2u + 4Eu", "neither Raman nor infrared": "A1u + 2A2g"}}, "structure": {"cell": {"a": 5.264, "c": 5.112}, "sites": [["La", "1a", 0, 0, 0], ["Ir", "2d", "1/3", "2/3", 0.5], ["O", "6k", 0.3663, 0, 0.2927]], "relaxed_in": "r²SCAN", "starting_structure": "a calculated one from the Alexandria database"}, "ground_state": {"method": "r²SCAN", "program": "dft", "energy_above_hull_meV_per_atom": 56, "magnetic_order": "antiferromagnetic"}, "notes_on_the_results": {"notes": ["The lines' areas aren't calculated. The DFT code gives a magnet's only in a GGA, and in PBEsol without a U this one has no gap, or almost none.", "A separate calculation of its harmonic spectrum, by frozen waves, found no imaginary mode at its own wavevectors.", "The remaining notes are on the crystal's structure and ground state.", "Without a U, the gap in r²SCAN of a compound with moments on an open d shell can be several times too narrow."]}, "run_times": {"this_property": ["r²SCAN finite-difference Γ-point phonons with their ground state (18 atoms, 196 k-points, spin-polarised): 9.8 min on 16 vCPUs (Intel Xeon).", "PBEsol single point (18 atoms, 48 k-points, spin-polarised): 15 s on 4 vCPUs (Intel Xeon).", "Together these used 2.6 vCPU-hours."]}}